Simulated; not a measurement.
{"formula": "AgMnF6", "space_group": "I4/mmm", "property": "band gap and magnetic moments under pressure", "method": {"name": "r²SCAN+U (U = 1.7 eV on Mn), from cells of slightly less and more volume with the shape and atoms relaxed, at 0 K", "program": "dft", "known_error": "In our tests of r²SCAN on nine mostly stiff crystals without moments, the gap's dE/d ln V was on average 1.0 eV from the measured one and its dE/dP 7 meV per GPa, though a soft crystal's error per GPa can be many times that, and those tests say nothing of a magnet's slopes."}, "notes": ["The remaining notes are on the crystal's structure and ground state.", "r²SCAN+U can choose the wrong magnetic order, or give one to a crystal that really has none."], "caution": "Some of these results are doubtful; see the notes after them.", "values": {"gap_slope_with_pressure_meV_per_GPa": -67.8, "gap_slope_with_log_volume_eV": 4.56, "least_direct_gap_slope_with_log_volume_eV": 4.36, "log_moment_slope_with_log_volume": -0.01, "hydrostatic_bulk_modulus_GPa": 67.3}, "structure": {"cell": {"a": 5.533, "c": 8.3}, "sites": [["Ag", "2a", 0, 0, 0], ["Mn", "2b", 0, 0, 0.5], ["F", "4e", 0, 0, 0.2845], ["F", "8h", 0.2661, 0.2661, 0]], "relaxed_in": "r²SCAN+U (U = 1.7 eV on Mn)", "starting_structure": "a calculated one from the Alexandria database"}, "ground_state": {"method": "r²SCAN+U", "program": "dft", "energy_above_hull_meV_per_atom": 58, "band_gap_eV": 0.1, "magnetic_order": "antiferromagnetic"}, "notes_on_the_results": {"notes": ["With 1% less and more volume (steps of 0.01 in ln V), and the shape and atoms relaxed, in the same magnetic order, the pressure changes by +0.70 and −0.65 GPa, which is a bulk modulus of 67.3 GPa. Each 1% of volume changes a by 0.21% and c by 0.58%.", "The r²SCAN+U gap changes by −47 meV when squeezed and by +44 meV when stretched, so dE/d ln V is 4.56 eV and dE/dP is −67.8 meV per GPa.", "The least direct gap changes by −45 meV when squeezed and by +42 meV when stretched, so its dE/d ln V is 4.36 eV and its dE/dP is −64.8 meV per GPa.", "The integral of the spin density's size, which is 0.53 μB per atom, changes by 0.00% when squeezed and by −0.01% when stretched, so d ln m/d ln V is −0.01.", "Its elastic constants didn't settle whether the structure is mechanically stable, and these results are for it with its symmetry kept.", "The remaining notes are on the crystal's structure and ground state.", "The crystal's relaxation began in space group Fm-3m with 8 atoms in the primitive cell, and didn't keep that symmetry.", "The crystal lies 58 meV per atom above another structure of this formula, one from our own calculations in space group P-1.", "Against the structure on which the magnetic orders were first compared, the lowest one's relaxation strains the crystal by up to 3.1% and shifts atoms by up to 0.09 Å.", "The crystal has moments on Ag, which has no U, and in our tests on such compounds so narrow a gap in r²SCAN+U was typically a seventh of HSE06's."]}, "run_times": {"this_property": ["r²SCAN+U relaxation in a fixed cell, 8 runs (16 atoms, 150 k-points, spin-polarised): from 7 s (2 steps) to 27 s (4 steps) on 16 vCPUs, summing to 2.5 min.", "r²SCAN+U single point with band energies, 3 runs (16 atoms, 150 k-points, spin-polarised): from 20 s (bands at 110 k-points) to 34 s (bands at 173 k-points) on 16 vCPUs (Intel Xeon), summing to 74 s.", "Together these used 59 vCPU-minutes."]}}